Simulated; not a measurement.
{"series": "A molecule breaks one of a surface atom's bonds (the etchant: HF; the surface: Si(111), with one H on each top Si atom; the site: 1; the bond: to *Si (a back bond); the atom's end groups: F₂; the atom's bonds to the solid: 2; the earlier steps: 1 × HF)", "what_changes": "the proton's relay", "about": "These values are gathered from the members' own records, and the series may have further members that aren't given here. A pair of members is compared in the methods that have both. The methods disagree on it if two put it in opposite orders, each by more than any stated margin, and it's otherwise too close to tell if one is within that margin. Signs are counted likewise. A percentage is null where the mean size is within the margin. Agreement between methods doesn't show that they're right.", "quantities": [{"quantity": "the barrier from the lowest earlier minimum on the surface to the saddle, in eV", "methods_and_checks": ["Plane-wave PAW DFT on slabs in the DFT code, with no zero-point terms. A learned potential proposed the structures, r²SCAN+rVV10 converged them, and any other method is a single point on those. Where 17 saddles from the same search were set against experiments, mostly for small molecules on silicon and metals, r²SCAN+rVV10's energy from the gas was off by 0.38 eV on average (70% of their mean size), and too low in 16. Against seven measured activation energies of eliminations from silanes, halodisilanes and germanes in the gas, r²SCAN+rVV10 with zero-point terms was off by 0.18 eV on average (8%), and missed our mark on the changes between like reactions (0.28 eV off, or about 100% of their mean size). On those molecules ωB97M-V (7%) and CCSD(T) (5%) met our marks. The highest step of one atom's removal didn't predict the measured activation energies of eight whole etches of Si and SiO₂, and missed our mark. Three of those, all by halogens or their atoms, had a stage for which no path to a stable product was found, and the other five were off by 0.8 eV on average (about 80%). RPBE has no dispersion term, so can put a state that dispersion binds, as it does a large adsorbed molecule, far too high. The methods' agreement is therefore also counted without it. A value “on a cluster” is a hybrid's on the slab, corrected to the named method on a cluster that is cut from it, and so isn't independent of that hybrid's."], "members": [{"member": "HF", "note": "On its path the second molecule reacts by itself, and relays no proton, and the first only takes its place afterwards.", "r²SCAN+rVV10": 1.37, "CCSD(T) on a cluster": 1.79, "HSE06-D3(BJ)": 1.6, "rev-vdW-DF2": 1.42, "RPBE": 1.61, "ωB97M-V": 1.67}, {"member": "H₂O", "note": "Its own record lists a doubt.", "r²SCAN+rVV10": 1.39, "CCSD(T) on a cluster": 1.81, "HSE06-D3(BJ)": 1.67, "rev-vdW-DF2": 1.47, "RPBE": 1.87, "ωB97M-V": 1.69}, {"member": "NH₃", "r²SCAN+rVV10": 0.8, "CCSD(T) on a cluster": 0.77, "HSE06-D3(BJ)": 0.83, "rev-vdW-DF2": 0.79, "RPBE": 1.16, "ωB97M-V": 0.76}, {"member": "none", "r²SCAN+rVV10": 1.18, "CCSD(T) on a cluster": 1.62, "HSE06-D3(BJ)": 1.41, "rev-vdW-DF2": 1.23, "RPBE": 1.46, "ωB97M-V": 1.49}], "agreement": {"margin": 0.03, "all methods but CCSD(T) on a cluster and RPBE": {"on_each_member's_sign": {"agree": 4, "disagree": 0}, "on_each_pair's_order": {"agree": 5, "disagree": 0, "too_close_to_tell": 1}}, "all methods": {"on_each_member's_sign": {"agree": 4, "disagree": 0}, "on_each_pair's_order": {"agree": 5, "disagree": 0, "too_close_to_tell": 1}}, "HSE06-D3(BJ) against r²SCAN+rVV10": {"on_each_member's_sign": {"agree": 4, "disagree": 0}, "on_each_pair's_order": {"agree": 5, "disagree": 0, "too_close_to_tell": 1}, "mean_difference": 0.192, "mean_absolute_difference_as_percent_of_the_mean_size": 16.2, "mean_absolute_difference_in_changes_between_members_as_percent_of_their_mean_size": 38.3}, "rev-vdW-DF2 against r²SCAN+rVV10": {"on_each_member's_sign": {"agree": 4, "disagree": 0}, "on_each_pair's_order": {"agree": 5, "disagree": 0, "too_close_to_tell": 1}, "mean_difference": 0.0425, "mean_absolute_difference_as_percent_of_the_mean_size": 4.0, "mean_absolute_difference_in_changes_between_members_as_percent_of_their_mean_size": 13.8}, "ωB97M-V against r²SCAN+rVV10": {"on_each_member's_sign": {"agree": 4, "disagree": 0}, "on_each_pair's_order": {"agree": 5, "disagree": 0, "too_close_to_tell": 1}, "mean_difference": 0.217, "mean_absolute_difference_as_percent_of_the_mean_size": 20.0, "mean_absolute_difference_in_changes_between_members_as_percent_of_their_mean_size": 53.6}, "CCSD(T) on a cluster against r²SCAN+rVV10": {"on_each_member's_sign": {"agree": 4, "disagree": 0}, "on_each_pair's_order": {"agree": 5, "disagree": 0, "too_close_to_tell": 1}, "mean_difference": 0.313, "mean_absolute_difference_as_percent_of_the_mean_size": 27.6, "mean_absolute_difference_in_changes_between_members_as_percent_of_their_mean_size": 71.9}, "RPBE against r²SCAN+rVV10": {"on_each_member's_sign": {"agree": 4, "disagree": 0}, "on_each_pair's_order": {"agree": 5, "disagree": 0, "too_close_to_tell": 1}, "mean_difference": 0.34, "mean_absolute_difference_as_percent_of_the_mean_size": 28.7, "mean_absolute_difference_in_changes_between_members_as_percent_of_their_mean_size": 40.8}}}, {"quantity": "the largest rise on the whole way from the reactants to the products, any desorption included, in eV", "methods_and_checks": ["Plane-wave PAW DFT on slabs in the DFT code, with no zero-point terms. A learned potential proposed the structures, r²SCAN+rVV10 converged them, and any other method is a single point on those. Where 17 saddles from the same search were set against experiments, mostly for small molecules on silicon and metals, r²SCAN+rVV10's energy from the gas was off by 0.38 eV on average (70% of their mean size), and too low in 16. Against seven measured activation energies of eliminations from silanes, halodisilanes and germanes in the gas, r²SCAN+rVV10 with zero-point terms was off by 0.18 eV on average (8%), and missed our mark on the changes between like reactions (0.28 eV off, or about 100% of their mean size). On those molecules ωB97M-V (7%) and CCSD(T) (5%) met our marks. The highest step of one atom's removal didn't predict the measured activation energies of eight whole etches of Si and SiO₂, and missed our mark. Three of those, all by halogens or their atoms, had a stage for which no path to a stable product was found, and the other five were off by 0.8 eV on average (about 80%). RPBE has no dispersion term, so can put a state that dispersion binds, as it does a large adsorbed molecule, far too high. The methods' agreement is therefore also counted without it. A value “on a cluster” is a hybrid's on the slab, corrected to the named method on a cluster that is cut from it, and so isn't independent of that hybrid's."], "members": [{"member": "HF", "note": "On its path the second molecule reacts by itself, and relays no proton, and the first only takes its place afterwards.", "r²SCAN+rVV10": 1.37, "CCSD(T) on a cluster": 1.79, "HSE06-D3(BJ)": 1.6, "rev-vdW-DF2": 1.42, "RPBE": 1.61, "ωB97M-V": 1.67}, {"member": "H₂O", "note": "Its own record lists a doubt.", "r²SCAN+rVV10": 1.39, "CCSD(T) on a cluster": 1.81, "HSE06-D3(BJ)": 1.67, "rev-vdW-DF2": 1.47, "RPBE": 1.87, "ωB97M-V": 1.69}, {"member": "NH₃", "r²SCAN+rVV10": 0.8, "CCSD(T) on a cluster": 0.77, "HSE06-D3(BJ)": 0.83, "rev-vdW-DF2": 0.79, "RPBE": 1.16, "ωB97M-V": 0.76}, {"member": "none", "r²SCAN+rVV10": 1.18, "CCSD(T) on a cluster": 1.62, "HSE06-D3(BJ)": 1.41, "rev-vdW-DF2": 1.23, "RPBE": 1.46, "ωB97M-V": 1.49}], "agreement": {"margin": 0.03, "all methods but CCSD(T) on a cluster and RPBE": {"on_each_member's_sign": {"agree": 4, "disagree": 0}, "on_each_pair's_order": {"agree": 5, "disagree": 0, "too_close_to_tell": 1}}, "all methods": {"on_each_member's_sign": {"agree": 4, "disagree": 0}, "on_each_pair's_order": {"agree": 5, "disagree": 0, "too_close_to_tell": 1}}, "HSE06-D3(BJ) against r²SCAN+rVV10": {"on_each_member's_sign": {"agree": 4, "disagree": 0}, "on_each_pair's_order": {"agree": 5, "disagree": 0, "too_close_to_tell": 1}, "mean_difference": 0.192, "mean_absolute_difference_as_percent_of_the_mean_size": 16.2, "mean_absolute_difference_in_changes_between_members_as_percent_of_their_mean_size": 38.3}, "rev-vdW-DF2 against r²SCAN+rVV10": {"on_each_member's_sign": {"agree": 4, "disagree": 0}, "on_each_pair's_order": {"agree": 5, "disagree": 0, "too_close_to_tell": 1}, "mean_difference": 0.0425, "mean_absolute_difference_as_percent_of_the_mean_size": 4.0, "mean_absolute_difference_in_changes_between_members_as_percent_of_their_mean_size": 13.8}, "ωB97M-V against r²SCAN+rVV10": {"on_each_member's_sign": {"agree": 4, "disagree": 0}, "on_each_pair's_order": {"agree": 5, "disagree": 0, "too_close_to_tell": 1}, "mean_difference": 0.217, "mean_absolute_difference_as_percent_of_the_mean_size": 20.0, "mean_absolute_difference_in_changes_between_members_as_percent_of_their_mean_size": 53.6}, "CCSD(T) on a cluster against r²SCAN+rVV10": {"on_each_member's_sign": {"agree": 4, "disagree": 0}, "on_each_pair's_order": {"agree": 5, "disagree": 0, "too_close_to_tell": 1}, "mean_difference": 0.313, "mean_absolute_difference_as_percent_of_the_mean_size": 27.6, "mean_absolute_difference_in_changes_between_members_as_percent_of_their_mean_size": 71.9}, "RPBE against r²SCAN+rVV10": {"on_each_member's_sign": {"agree": 4, "disagree": 0}, "on_each_pair's_order": {"agree": 5, "disagree": 0, "too_close_to_tell": 1}, "mean_difference": 0.34, "mean_absolute_difference_as_percent_of_the_mean_size": 28.7, "mean_absolute_difference_in_changes_between_members_as_percent_of_their_mean_size": 40.8}}}, {"quantity": "the saddle's energy from the gas, in eV"}, {"quantity": "the adsorption energy, in eV", "methods_and_checks": ["Plane-wave PAW DFT on slabs in the DFT code, with no zero-point terms. A learned potential proposed the structures, r²SCAN+rVV10 converged them, and any other method is a single point on those. Where 17 saddles from the same search were set against experiments, mostly for small molecules on silicon and metals, r²SCAN+rVV10's energy from the gas was off by 0.38 eV on average (70% of their mean size), and too low in 16. Against seven measured activation energies of eliminations from silanes, halodisilanes and germanes in the gas, r²SCAN+rVV10 with zero-point terms was off by 0.18 eV on average (8%), and missed our mark on the changes between like reactions (0.28 eV off, or about 100% of their mean size). On those molecules ωB97M-V (7%) and CCSD(T) (5%) met our marks. The highest step of one atom's removal didn't predict the measured activation energies of eight whole etches of Si and SiO₂, and missed our mark. Three of those, all by halogens or their atoms, had a stage for which no path to a stable product was found, and the other five were off by 0.8 eV on average (about 80%). RPBE has no dispersion term, so can put a state that dispersion binds, as it does a large adsorbed molecule, far too high. The methods' agreement is therefore also counted without it. A value “on a cluster” is a hybrid's on the slab, corrected to the named method on a cluster that is cut from it, and so isn't independent of that hybrid's."], "members": [{"member": "HF", "note": "On its path the second molecule reacts by itself, and relays no proton, and the first only takes its place afterwards.", "r²SCAN+rVV10": -0.75, "CCSD(T) on a cluster": -0.62, "HSE06-D3(BJ)": -0.66, "rev-vdW-DF2": -0.67, "RPBE": -0.27, "ωB97M-V": -0.67}, {"member": "H₂O", "note": "Its own record lists a doubt.", "r²SCAN+rVV10": -0.87, "CCSD(T) on a cluster": -0.75, "HSE06-D3(BJ)": -0.78, "rev-vdW-DF2": -0.78, "RPBE": -0.29, "ωB97M-V": -0.79}, {"member": "NH₃", "r²SCAN+rVV10": -0.97, "CCSD(T) on a cluster": -0.84, "HSE06-D3(BJ)": -0.93, "rev-vdW-DF2": -0.93, "RPBE": -0.5, "ωB97M-V": -0.88}, {"member": "none", "r²SCAN+rVV10": -0.28, "CCSD(T) on a cluster": -0.24, "HSE06-D3(BJ)": -0.25, "rev-vdW-DF2": -0.25, "RPBE": -0.07, "ωB97M-V": -0.25}], "agreement": {"margin": 0.03, "all methods but CCSD(T) on a cluster and RPBE": {"on_each_member's_sign": {"agree": 4, "disagree": 0}, "on_each_pair's_order": {"agree": 6, "disagree": 0}}, "all methods": {"on_each_member's_sign": {"agree": 4, "disagree": 0}, "on_each_pair's_order": {"agree": 5, "disagree": 0, "too_close_to_tell": 1}}, "HSE06-D3(BJ) against r²SCAN+rVV10": {"on_each_member's_sign": {"agree": 4, "disagree": 0}, "on_each_pair's_order": {"agree": 6, "disagree": 0}, "mean_difference": 0.0625, "mean_absolute_difference_as_percent_of_the_mean_size": 8.7, "mean_absolute_difference_in_changes_between_members_as_percent_of_their_mean_size": 10.5}, "rev-vdW-DF2 against r²SCAN+rVV10": {"on_each_member's_sign": {"agree": 4, "disagree": 0}, "on_each_pair's_order": {"agree": 6, "disagree": 0}, "mean_difference": 0.06, "mean_absolute_difference_as_percent_of_the_mean_size": 8.4, "mean_absolute_difference_in_changes_between_members_as_percent_of_their_mean_size": 10.0}, "ωB97M-V against r²SCAN+rVV10": {"on_each_member's_sign": {"agree": 4, "disagree": 0}, "on_each_pair's_order": {"agree": 6, "disagree": 0}, "mean_difference": 0.07, "mean_absolute_difference_as_percent_of_the_mean_size": 9.8, "mean_absolute_difference_in_changes_between_members_as_percent_of_their_mean_size": 8.2}, "CCSD(T) on a cluster against r²SCAN+rVV10": {"on_each_member's_sign": {"agree": 4, "disagree": 0}, "on_each_pair's_order": {"agree": 6, "disagree": 0}, "mean_difference": 0.105, "mean_absolute_difference_as_percent_of_the_mean_size": 14.6, "mean_absolute_difference_in_changes_between_members_as_percent_of_their_mean_size": 12.8}, "RPBE against r²SCAN+rVV10": {"on_each_member's_sign": {"agree": 4, "disagree": 0}, "on_each_pair's_order": {"agree": 5, "disagree": 0, "too_close_to_tell": 1}, "mean_difference": 0.435, "mean_absolute_difference_as_percent_of_the_mean_size": 60.6, "mean_absolute_difference_in_changes_between_members_as_percent_of_their_mean_size": 51.1}}}, {"quantity": "the reaction energy, in eV", "methods_and_checks": ["Plane-wave PAW DFT on slabs in the DFT code, with no zero-point terms. A learned potential proposed the structures, r²SCAN+rVV10 converged them, and any other method is a single point on those. Where 17 saddles from the same search were set against experiments, mostly for small molecules on silicon and metals, r²SCAN+rVV10's energy from the gas was off by 0.38 eV on average (70% of their mean size), and too low in 16. Against seven measured activation energies of eliminations from silanes, halodisilanes and germanes in the gas, r²SCAN+rVV10 with zero-point terms was off by 0.18 eV on average (8%), and missed our mark on the changes between like reactions (0.28 eV off, or about 100% of their mean size). On those molecules ωB97M-V (7%) and CCSD(T) (5%) met our marks. The highest step of one atom's removal didn't predict the measured activation energies of eight whole etches of Si and SiO₂, and missed our mark. Three of those, all by halogens or their atoms, had a stage for which no path to a stable product was found, and the other five were off by 0.8 eV on average (about 80%). RPBE has no dispersion term, so can put a state that dispersion binds, as it does a large adsorbed molecule, far too high. The methods' agreement is therefore also counted without it. A value “on a cluster” is a hybrid's on the slab, corrected to the named method on a cluster that is cut from it, and so isn't independent of that hybrid's. A relay comes back unchanged, so it can't change this energy. Any differences here only show which forms of the surface and the product each case's search found."], "members": [{"member": "HF", "note": "On its path the second molecule reacts by itself, and relays no proton, and the first only takes its place afterwards.", "r²SCAN+rVV10": -1.24, "CCSD(T) on a cluster": -1.27, "HSE06-D3(BJ)": -1.03, "rev-vdW-DF2": -1.07, "RPBE": -0.74, "ωB97M-V": -1.3}, {"member": "H₂O", "note": "Its own record lists a doubt.", "r²SCAN+rVV10": -1.24, "CCSD(T) on a cluster": -1.27, "HSE06-D3(BJ)": -1.03, "rev-vdW-DF2": -1.07, "RPBE": -0.74, "ωB97M-V": -1.29}, {"member": "NH₃", "r²SCAN+rVV10": -1.24, "CCSD(T) on a cluster": -1.27, "HSE06-D3(BJ)": -1.03, "rev-vdW-DF2": -1.07, "RPBE": -0.74, "ωB97M-V": -1.29}, {"member": "none", "r²SCAN+rVV10": -1.24, "CCSD(T) on a cluster": -1.27, "HSE06-D3(BJ)": -1.03, "rev-vdW-DF2": -1.07, "RPBE": -0.73, "ωB97M-V": -1.3}], "agreement": {"margin": 0.03, "all methods but CCSD(T) on a cluster and RPBE": {"on_each_member's_sign": {"agree": 4, "disagree": 0}, "on_each_pair's_order": {"agree": 0, "disagree": 0, "too_close_to_tell": 6}}, "all methods": {"on_each_member's_sign": {"agree": 4, "disagree": 0}, "on_each_pair's_order": {"agree": 0, "disagree": 0, "too_close_to_tell": 6}}, "HSE06-D3(BJ) against r²SCAN+rVV10": {"on_each_member's_sign": {"agree": 4, "disagree": 0}, "on_each_pair's_order": {"agree": 0, "disagree": 0, "too_close_to_tell": 6}, "mean_difference": 0.21, "mean_absolute_difference_as_percent_of_the_mean_size": 16.9, "mean_absolute_difference_in_changes_between_members_as_percent_of_their_mean_size": null}, "rev-vdW-DF2 against r²SCAN+rVV10": {"on_each_member's_sign": {"agree": 4, "disagree": 0}, "on_each_pair's_order": {"agree": 0, "disagree": 0, "too_close_to_tell": 6}, "mean_difference": 0.17, "mean_absolute_difference_as_percent_of_the_mean_size": 13.7, "mean_absolute_difference_in_changes_between_members_as_percent_of_their_mean_size": null}, "ωB97M-V against r²SCAN+rVV10": {"on_each_member's_sign": {"agree": 4, "disagree": 0}, "on_each_pair's_order": {"agree": 0, "disagree": 0, "too_close_to_tell": 6}, "mean_difference": -0.055, "mean_absolute_difference_as_percent_of_the_mean_size": 4.4, "mean_absolute_difference_in_changes_between_members_as_percent_of_their_mean_size": null}, "CCSD(T) on a cluster against r²SCAN+rVV10": {"on_each_member's_sign": {"agree": 4, "disagree": 0}, "on_each_pair's_order": {"agree": 0, "disagree": 0, "too_close_to_tell": 6}, "mean_difference": -0.03, "mean_absolute_difference_as_percent_of_the_mean_size": 2.4, "mean_absolute_difference_in_changes_between_members_as_percent_of_their_mean_size": null}, "RPBE against r²SCAN+rVV10": {"on_each_member's_sign": {"agree": 4, "disagree": 0}, "on_each_pair's_order": {"agree": 0, "disagree": 0, "too_close_to_tell": 6}, "mean_difference": 0.502, "mean_absolute_difference_as_percent_of_the_mean_size": 40.5, "mean_absolute_difference_in_changes_between_members_as_percent_of_their_mean_size": null}}}]}